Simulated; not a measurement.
{"formula": "La2Pt3Zn6", "space_group": "P-62m", "property": "electric field gradients and quadrupole couplings", "method": {"name": "r²SCAN", "program": "dft", "known_error": "These runs use's own PAW data, which differ from the ground state's."}, "notes": ["The gradients are for atoms at rest. Vzz is the tensor's principal value of largest size. A coupling is the size of eQVzz/h, for the isotope's tabulated quadrupole moment Q (Stone, IAEA, INDC(NDS)-0833, 2021). A site's number counts its element's sites in the structure's order.", "Spin–orbit coupling is left out, which can move the gradients at and beside Pt. In our tests it moved some heavy elements' by next to nothing, and Bi's in Bi₂Se₃ by over half.", "We haven't compared a gradient at Pt with measurement, so the known error doesn't cover it."], "caution": "Some of these results are doubtful; see the notes after them.", "structure": {"cell": {"a": 7.766, "c": 4.02}, "sites": [["La", "2c", "1/3", "2/3", 0], ["Pt", "3g", 0.3915, 0, 0.5], ["Zn", "3f", 0.187, 0, 0], ["Zn", "3g", 0.7244, 0, 0.5]], "relaxed_in": "r²SCAN", "starting_structure": "a calculated one from the Alexandria database"}, "values": {"sites": {"La": {"Vzz_1e21_V_per_m2": 0.77, "asymmetry": 0.0, "isotope": "139La", "quadrupole_coupling_size_MHz": 3.83, "highest_NQR_line_MHz": 0.821}, "Pt": {"Vzz_1e21_V_per_m2": -26.9, "asymmetry": 0.55, "Vzz_axis": "at right angles to c (towards a neighbouring Zn)"}, "Zn1": {"Vzz_1e21_V_per_m2": 3.94, "asymmetry": 0.38, "isotope": "67Zn", "quadrupole_coupling_size_MHz": 11.6, "highest_NQR_line_MHz": 3.39}, "Zn2": {"Vzz_1e21_V_per_m2": 4.5, "asymmetry": 0.0, "isotope": "67Zn", "quadrupole_coupling_size_MHz": 13.3, "highest_NQR_line_MHz": 3.98}}}, "ground_state": {"method": "r²SCAN", "program": "dft", "energy_above_hull_meV_per_atom": 55, "magnetic_order": "none"}, "notes_on_the_results": {"notes": ["By Löwdin's projections in the DFT code, Pt's d orbitals hold 9.23 electrons, and dxy + dx²−y² − (dxz + dyz)/2 − dz² is −0.03, with z along the axis of Vzz. These counts move charge from anions to cations, so they compare only between sites with like neighbours, and to about 0.03 electron. A positive imbalance makes Vzz more positive, but uneven p orbitals, which aren't counted, often outweigh it.", "The gradient at Pt is what is left of large parts that cancel.", "At La, Zn1 and Zn2, a coarser mesh of k-points may change the gradient by up to a quarter, or by 0.04 × 10²¹ V/m² where it is small."]}, "run_times": {"this_property": ["r²SCAN single point with electric field gradients (11 atoms, 1,024 k-points): 91 s on 4 vCPUs (Intel Xeon).", "r²SCAN single point with electric field gradients on a coarser k-mesh as a check (11 atoms, 588 k-points): 49 s on 4 vCPUs (Intel Xeon).", "r²SCAN single point (11 atoms, 588 k-points): 54 s on 4 vCPUs (AMD EPYC).", "Together these used 13 vCPU-minutes."]}}